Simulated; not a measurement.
{"formula": "In10SnS14", "space_group": "Pm", "property": "band gap", "method": {"name": "HSE06, without phonons or spin–orbit coupling, but for the values that name the coupling", "program": "dft", "known_error": "In our tests on 150 semiconductors to which it gave 1 to 4 eV, HSE06 missed the measured gap by 0.3 eV on average, and was up to about 1 eV too narrow in ionic ones."}, "notes": ["HSE06's band edges were sought on its k-mesh, at points where the ground state's bands lie at or near their edges, and where its own levels pointed to a narrower gap. So a place that symmetry doesn't fix is usually taken from those bands, and is only rough.", "The change that spin–orbit coupling makes to the gap is from HSE06 made self-consistent with it.", "Coordinates of k are in the reciprocal axes of the conventional cell."], "structure": {"cell": {"a": 9.095, "b": 3.908, "c": 17.083, "beta": 101}, "sites": [["In", "1a", 0, 0, 0], ["In", "1a", 0.0162, 0, 0.5114], ["In", "1a", 0.2227, 0, 0.4116], ["In", "1a", 0.3954, 0, 0.661], ["In", "1a", 0.6939, 0, 0.1315], ["In", "1b", 0.0548, 0.5, 0.2067], ["In", "1b", 0.1135, 0.5, 0.7493], ["In", "1b", 0.3665, 0.5, 0.0617], ["In", "1b", 0.6728, 0.5, 0.5584], ["In", "1b", 0.8412, 0.5, 0.8019], ["Sn", "1a", 0.6596, 0, 0.3346], ["S", "1a", 0.1842, 0, 0.1377], ["S", "1a", 0.2899, 0, 0.7882], ["S", "1a", 0.4718, 0, 0.5166], ["S", "1a", 0.4939, 0, 0.0084], ["S", "1a", 0.7772, 0, 0.8828], ["S", "1a", 0.854, 0, 0.6125], ["S", "1a", 0.9001, 0, 0.2625], ["S", "1b", 0.1398, 0.5, 0.9515], ["S", "1b", 0.1864, 0.5, 0.6076], ["S", "1b", 0.2741, 0.5, 0.3286], ["S", "1b", 0.5573, 0.5, 0.195], ["S", "1b", 0.5877, 0.5, 0.6968], ["S", "1b", 0.8011, 0.5, 0.4325], ["S", "1b", 0.8535, 0.5, 0.0771]], "relaxed_in": "r²SCAN", "starting_structure": "a calculated one from the Alexandria database"}, "values": {"band_gap_eV": 1.67, "gap_type": "indirect", "valence_top_at": "zone-boundary point k = (0.5, 0, −0.5)", "conduction_bottom_at": "zone-boundary point k = (0, 0, 0.5)", "least_direct_gap_eV": 1.85, "least_direct_gap_at": "near k = (0.01, 0, 0.2)", "band_gap_with_spin_orbit_eV": 1.66, "least_direct_gap_with_spin_orbit_eV": 1.84}, "ground_state": {"method": "r²SCAN", "program": "dft", "energy_above_hull_meV_per_atom": 25, "band_gap_eV": 1.27, "band_gap_with_spin_orbit_eV": 1.26, "magnetic_order": "none"}, "run_times": {"this_property": ["HSE06 single point with band energies (25 atoms, 30 k-points, bands at 5 k-points): 79 s on 32 vCPUs (Intel Xeon).", "HSE06 single point with band energies (25 atoms, 10 k-points, bands at 3 k-points): 66 s on 16 vCPUs (Intel Xeon).", "HSE06+SOC single point with band energies (25 atoms, 10 k-points, bands at 3 k-points): 5.2 min on 32 vCPUs (Intel Xeon).", "Together these used 3.8 vCPU-hours."]}}